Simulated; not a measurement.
{"formula": "Ta2IrGa3", "space_group": "P6_3/mmc", "property": "electric field gradients and quadrupole couplings", "method": {"name": "r²SCAN", "program": "dft", "known_error": "These runs use's own PAW data, which differ from the ground state's."}, "notes": ["The gradients are for atoms at rest. Vzz is the tensor's principal value of largest size. A coupling is the size of eQVzz/h, for the isotope's tabulated quadrupole moment Q (Stone, IAEA, INDC(NDS)-0833, 2021).", "Spin–orbit coupling is left out, which can move the gradients at and beside Ta and Ir. In our tests it moved some heavy elements' by next to nothing, and Bi's in Bi₂Se₃ by over half."], "caution": "Some of these results are doubtful; see the notes after them.", "structure": {"cell": {"a": 5.106, "c": 8.06}, "sites": [["Ta", "4f", "1/3", "2/3", 0.0727], ["Ir", "2a", 0, 0, 0], ["Ga", "6h", 0.828, 0.656, 0.25]], "relaxed_in": "r²SCAN", "starting_structure": "a calculated one from the Alexandria database"}, "values": {"sites": {"Ta": {"Vzz_1e21_V_per_m2": -1.79, "asymmetry": 0.0, "isotope": "181Ta", "quadrupole_coupling_size_MHz": 137, "highest_NQR_line_MHz": 29.5}, "Ir": {"Vzz_1e21_V_per_m2": 2.51, "asymmetry": 0.0, "Vzz_axis": "along c", "isotope": "191Ir", "quadrupole_coupling_size_MHz": 49.6, "highest_NQR_line_MHz": 24.8}, "Ga": {"Vzz_1e21_V_per_m2": -5.02, "asymmetry": 0.57, "isotope": "69Ga", "quadrupole_coupling_size_MHz": 20.8, "highest_NQR_line_MHz": 10.9}}}, "ground_state": {"method": "r²SCAN", "program": "dft", "energy_above_hull_meV_per_atom": 35, "magnetic_order": "none"}, "notes_on_the_results": {"notes": ["By Löwdin's projections in the DFT code, Ir's d orbitals hold 8.05 electrons, and dxy + dx²−y² − (dxz + dyz)/2 − dz² is −0.14, with z along the axis of Vzz. These counts move charge from anions to cations, so they compare only between sites with like neighbours, and to about 0.03 electron. A positive imbalance makes Vzz more positive, but uneven p orbitals, which aren't counted, often outweigh it.", "The gradient at Ir is less sure than the known error says.", "At Ta and Ga, a coarser mesh of k-points may change the gradient by up to a quarter, or by 0.04 × 10²¹ V/m² where it is small."]}, "run_times": {"this_property": ["r²SCAN single point with electric field gradients (12 atoms, 1,352 k-points): 1.7 min on 4 vCPUs (Intel Xeon).", "r²SCAN single point with electric field gradients on a coarser k-mesh as a check (12 atoms, 600 k-points): 26 s on 4 vCPUs (Intel Xeon).", "r²SCAN single point (12 atoms, 600 k-points): 34 s on 4 vCPUs (AMD EPYC).", "Together these used 11 vCPU-minutes."]}}